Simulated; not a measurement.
{"formula": "W2Fe5SiB2", "space_group": "P4/mbm", "property": "vacancy", "of": {"defect": "Fe vacancy", "site": ["Fe", "2c", 0, 0.5, 0.5], "charge": 0}, "method": {"name": "r²SCAN supercell, relaxed in a fixed cell", "program": "dft", "known_error": "In 25 pure metals the vacancy's energy was 0.3 eV from the measured one on average and up to 1.1 eV off; no alloy or metallic compound was checked, and of magnetic compounds only two oxides, whose O vacancies were 0.3 and 0.9 eV too high."}, "notes": ["It is in an antiferromagnetic supercell of 80 atoms that repeats every 10.2 Å.", "In the compound the chemical potential of Fe is at most its element's, and wherever it is lower, the vacancy costs less by as much.", "An element's sites are numbered in the order in which the structure lists them.", "The values leave out spin–orbit coupling.", "The remaining notes are on the crystal's structure and ground state.", "r²SCAN puts the magnetic metals Cr, Fe and Co too low in energy beside many of their compounds, so one that has been made can seem unstable, most of all where that element is among its competing phases.", "r²SCAN can give a metal moments that are too large, or that the real one lacks, and can choose the wrong order."], "values": {"formation_energy_with_its_atom_put_in_its_element_eV": 1.11, "the_same_with_no_atom_moved_eV": 1.75, "element_as": "ferromagnetic bcc Fe (space group Im-3m)", "change_of_net_moment_muB": 0.2}, "structure": {"cell": {"a": 8.624, "c": 2.764}, "sites": [["W", "4g", 0.1781, 0.6781, 0], ["Fe", "2c", 0, 0.5, 0.5], ["Fe", "8j", 0.0627, 0.213, 0.5], ["Si", "2a", 0, 0, 0], ["B", "4g", 0.3769, 0.8769, 0]], "relaxed_in": "r²SCAN", "starting_structure": "a calculated one from the Alexandria database"}, "ground_state": {"method": "r²SCAN", "program": "dft", "energy_above_hull_meV_per_atom": 121, "magnetic_order": "antiferromagnetic"}, "notes_on_the_results": {"notes": ["Of the sites that DFT relaxed, the cheapest is Fe1.", "Relaxing moves the nearest atoms: 4 B by 0.15 Å inwards.", "A learned potential (PET-OMat) gave DFT its first guesses, and found no other low minimum by pushing the atoms around this vacancy. Also relaxed: Fe2, 0.49 eV higher (its largest move is Si's 0.19 Å). That comparison is only on the relaxation's coarser k-points."]}, "run_times": {"this_property": ["The learned potential PET-OMat, relaxations of a supercell with a vacancy (79 atoms, 2 defect positions): 37 s on 16 vCPUs (Intel Xeon).", "r²SCAN relaxation in a fixed cell, 3 runs (3×3×3 k-mesh, spin-polarised): from 2.6 min (79 atoms, 5 steps) to 7.7 min (79 atoms, 4 steps) on 16 vCPUs (Intel Xeon), summing to 13 min.", "r²SCAN single point, 5 runs (spin-polarised): from 31 s (40 atoms, 54 k-points) to 7.6 min (79 atoms, 192 k-points) on 16 vCPUs, summing to 15 min.", "Together these used 7.6 vCPU-hours.", "Its runs, timed or not, include those on the perfect crystal, but not any shared ones behind its element's energy."]}}